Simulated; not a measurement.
{"formula": "WFeB", "space_group": "P-62m", "property": "magnetocrystalline anisotropy and orbital moments", "method": {"name": "r²SCAN with spin–orbit coupling, in the projected form, by second variation, summed by tetrahedra, without the spins' canting", "program": "dft", "known_error": "On 20 ferromagnetic metals in our tests, given their measured structures and orders, it had the measured easy direction for 16 and the anisotropy constant within a factor of two for 10, but another order can reverse its sign. r²SCAN has no unique form for spins that can tilt. On 60 random magnets with small cells, in the DFT code but with smearing, older PAW data and coarser k-meshes, the spin–orbit part in its multicollinear form, which we trust less, differed from the projected form's by a median of 21%, and had the other sign for 6."}, "notes": ["With so heavy an element, second variation can be a third off a self-consistent result.", "The anisotropy is for 0 K, and includes the dipolar energy. We haven't tested the orbital moments against measurements.", "An element's sites are numbered as they come in the structure.", "The remaining notes are on the crystal's structure and ground state.", "r²SCAN puts the magnetic metals Cr, Fe and Co too low in energy beside many of their compounds, so one that has been made can seem unstable, most of all where that element is among its competing phases.", "r²SCAN can give a metal moments that are too large, or that the real one lacks, and can choose the wrong order."], "caution": "The crystal's structure or ground state is in some doubt; see the notes after the results.", "structure": {"cell": {"a": 5.912, "c": 3.097}, "sites": [["W", "3f", 0.4088, 0, 0], ["Fe", "3g", 0.7509, 0, 0.5], ["B", "1a", 0, 0, 0], ["B", "2d", "1/3", "2/3", 0.5]], "relaxed_in": "r²SCAN", "starting_structure": "a calculated one from the Open Quantum Materials Database"}, "values": {"anisotropy_constant_MJ_per_m3": 0.38, "anisotropy_energy_meV_per_magnetic_atom": 0.075, "easy_axis": "c", "hard_axis": "a", "direction_is_clear_of_the_k_point_error": true, "orbital_moments_μB": {"spins along c": {"W": -0.009, "Fe": 0.095, "B1": -0.002}, "spins along [120]": {"W": -0.011, "Fe": 0.083, "B1": -0.007}}}, "ground_state": {"method": "r²SCAN", "program": "dft", "energy_above_hull_meV_per_atom": 29, "magnetic_order": "antiferromagnetic"}, "notes_on_the_results": {"notes": ["In the calculated order, spins are parallel out to 3.10 Å, and opposed in 2/3 of the Fe–Fe pairs at 3.92 Å and in none at 4.01 Å. The real crystal's pattern can be another.", "Spin–orbit coupling is added to the collinear state by second variation. In r²SCAN the spin moments within atomic spheres are W ±0.05; Fe ±1.80 and ±1.67; B1 ±0.05 μB.", "The easiest direction is c. Spins along [120] cost 0.075 meV per magnetic atom more, and along a, the hardest, 0.285. The barrier between the first two is K = 0.385 MJ/m³, to within about 0.100 from the k-points and how they are summed. The order has less symmetry than the crystal, and this is for the domain whose spins are reversed by the shortest step along [110] and kept by that along a.", "In meV per magnetic atom, the energy along [120] less that along c is made of +0.0252 from spin–orbit coupling in second variation with smearing, +0.0203 from removing the smearing and +0.0295 from the dipolar fields between the atoms (without a sample's shape). Half the change in each element's spin–orbit energy is W +0.0758, Fe +0.0163, B +0.0000. That splits what two elements cause together equally between them, and would add up to the first part if second order were exact. Here the shares add up to +0.0921, which is far from it, so they are at best a rough guide to which element causes the anisotropy.", "Orbital moments are means over a site's atoms, projected on orthogonalised (Löwdin) atomic orbitals, in second variation, and positive where parallel to the atom's spin.", "The dipolar part is summed over the spin density of the run without spin–orbit coupling. It leaves out each atom's field on itself, taking an atom to be all the points that lie nearest to it. With touching spheres as the atoms, it would be +0.031 meV per magnetic atom, in place of +0.030.", "In its projected form, r²SCAN sees the spin density only along the direction that is being tested, so a tilt of the spins away from that direction has no exchange field. Symmetry lets the spins cant when they lie along some of these directions. The projected form leaves out the energy of that canting, which can exceed the whole anisotropy, and reverse its sign.", "The finest k-mesh has 5,184 points. The directions' energies are summed on it by tetrahedra, which have no smearing but converge more slowly with the k-mesh. The density, the spin and orbital moments and the elements' shares have a Gaussian smearing of 0.1 eV. The PAW data and the cutoff, of 561 eV, are the defaults of the DFT code.", "The remaining notes are on the crystal's structure and ground state.", "Another structure of this formula, one from the Materials Project in space group Pnma, lies 15 meV per atom below the crystal.", "A non-collinear magnetic order, of which none was calculated, is likely to be lower.", "In its magnetic order, a distortion shifts atoms by up to 0.01 Å, which is averaged out in the structure that is given."]}, "run_times": {"this_property": ["r²SCAN single point (18 atoms, 192 k-points, spin-polarised): 2.2 min on 8 vCPUs (Intel Xeon).", "NumPy and SciPy, dipolar sum over the spin density: 11 s on 8 vCPUs (Intel Xeon).", "r²SCAN single point with force-theorem magnetic anisotropy, continued from the converged state, 2 runs (18 atoms, 192 k-points, spin-polarised): 50 min (5,184-point k-mesh for the non-self-consistent bands) and 58 min (1,536-point k-mesh for the non-self-consistent bands) on 8 vCPUs (Intel Xeon).", "Together these used 15 vCPU-hours."]}}